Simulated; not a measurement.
{"formula": "Ag2MgGeS4", "space_group": "I-4", "property": "surface energy and band edges", "of": {"face": "(1 1 0)", "termination": "half a plane of AgMg, with S at 0.21 Å beneath it as cut"}, "method": {"name": "r²SCAN on a slab, with HSE06 for the band edges that are marked so", "program": "dft", "known_error": "In our tests on ten faces, ionisation energies were on average 0.4 eV off in HSE06 and 0.8 in r²SCAN, and up to 1.1 and 1.7 too low (MgO), and seven faces' affinities 0.3 and 0.4 eV off on average, and up to 0.9 and 1.2; the surface energy is untested."}, "notes": ["The cut leaves half of one plane on each side, and a face that ends in a whole plane can have very different values.", "The cut breaks 9.1 Ag–S (2.54 to 2.59 Å) and 4.5 Mg–S (2.44 Å) bonds per nm², for the two new faces together.", "The slab is bare and stoichiometric. A learned potential (PET-OMat) chose its cut and starting positions, from which r²SCAN relaxed it, with its middle held. A reconstruction may have been missed.", "The remaining notes are on the crystal's structure and ground state.", "r²SCAN puts Cu's and Ag's filled d levels too high, so such a compound's gap is typically 0.6 to 1.1 eV too narrow, and can close."], "caution": "Some of these results are doubtful; see the notes after them.", "structure": {"cell": {"a": 5.754, "c": 10.812}, "sites": [["Ag", "2a", 0, 0, 0], ["Ag", "2c", 0, 0.5, 0.25], ["Mg", "2b", 0, 0, 0.5], ["Ge", "2d", 0, 0.5, 0.75], ["S", "8g", 0.217, 0.2689, 0.6314]], "relaxed_in": "r²SCAN", "starting_structure": "a calculated one, made by putting other elements into a structure from the Materials Project or the Crystallography Open Database and relaxing it with the learned potential PET-OMat", "slab": {"atoms": 80, "thickness_A": 20.3, "surface_cell": {"a": 8.14, "b": 10.81, "gamma": 90.0}}}, "values": {"surface_energy_J_per_m2": 0.6, "ionisation_energy_eV": 6.47, "electron_affinity_eV": 4.73, "ionisation_energy_hse06_eV": 6.97, "electron_affinity_hse06_eV": 4.54, "gap_at_face_eV": 1.74, "tensile_surface_stress_averaged_over_directions_N_per_m": 0.4, "outer_atoms_move_out_from_slab_middle_A": {"Ag": -0.71, "Mg": -1.46}}, "ground_state": {"method": "r²SCAN", "program": "dft", "energy_above_hull_meV_per_atom": 3, "magnetic_order": "none"}, "notes_on_the_results": {"notes": ["Relaxing moves Mg atoms by up to 2.4 Å, so the values are of a face that has rearranged, and may no longer end as it was cut.", "The surface stress isn't converged with thickness: a thinner slab gives 0.2 N/m.", "Another cut of this face, which the learned potential puts about as low or lower, wasn't calculated to the end or failed a check."]}, "run_times": {"this_property": ["The learned potential PET-OMat, first guess at the structure, which DFT may not use (8 atoms): 8 s on 4 vCPUs (AMD EPYC).", "The learned potential PET-OMat, screening and relaxations of candidate slabs, 4 runs (at most 128 atoms): from 76 s (1 face) to 6.3 min (14 faces) on 16 vCPUs (AMD EPYC), summing to 10 min.", "r²SCAN single point, 23 runs: from 18 s (8 atoms, 1,024 k-points) to 4.7 min (96 atoms, 28 k-points, cell with vacuum) on 16 vCPUs, summing to 29 min.", "r²SCAN single point, 8 runs: from 10 s (8 atoms, 54 k-points) to 29 s (32 atoms, 4 k-points, cell with vacuum) on 4 vCPUs (AMD EPYC), summing to 2.4 min.", "r²SCAN relaxation in a fixed cell, 6 runs (cell with vacuum): from 30 s (32 atoms, 6 k-points, 6 steps) to 1.9 min (80 atoms, 4 k-points, 12 steps) on 16 vCPUs (AMD EPYC), summing to 5.9 min.", "r²SCAN single point with band energies, 3 runs (cell with vacuum): from 54 s (48 atoms, 9 k-points, bands at 20 k-points) to 1.8 min (80 atoms, 6 k-points, bands at 14 k-points) on 16 vCPUs (AMD EPYC), summing to 4.3 min.", "r²SCAN single point with band energies (8 atoms, 4×4×4 k-mesh, bands at 1 k-point): 7 s on 4 vCPUs (AMD EPYC).", "HSE06 single point with band energies (8 atoms, 4×4×4 k-mesh, bands at 1 k-point): 25 s on 16 vCPUs (AMD EPYC).", "HSE06 single point, 2 runs (4 k-points, cell with vacuum): 9.5 min (32 atoms) and 26 min (48 atoms) on 16 vCPUs (AMD EPYC).", "Together these used 23 vCPU-hours.", "These runs were for 7 cuts of its faces together."]}}